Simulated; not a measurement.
{"formula": "MgTiWO6", "space_group": "P-31c", "property": "large polarons", "method": {"name": "r²SCAN, by Fröhlich's model and Feynman's solution of it, from the band masses, the Born charges and the vibrations at Γ", "program": "dft", "known_error": "In our tests on six simple semiconductors and halides, the electrons' coupling lay within 20% of the value that follows from measurements in five (listed by Devreese, arXiv:cond-mat/0004497) and was half of it in CuCl (whose measured phonon we took from memory), and holes, edges of d or f bands and compounds of Pb, Bi or Po weren't tested."}, "notes": ["Spin–orbit coupling is left out. Where an edge is made of the levels of W, other than s levels, it can change that carrier's mass severalfold, and the other values change with the mass.", "Masses are in electron masses, at the polar phonons' energy from each band edge, and α is the Fröhlich coupling. The model leaves out short-range forces, which can trap a carrier whatever its α.", "Here k is in the reciprocal vectors of the cell that is given.", "The remaining notes are on the crystal's structure and ground state.", "In a wide-gap oxide of Ti, V, Nb, Ta, Mo or W, the gap in r²SCAN is typically 0 to 15% below the measured edge of absorption, by our tests."], "caution": "Some of these results are doubtful; see the notes after them.", "values": {"electron_frohlich_coupling": null, "electron_polaron_binding_meV": null, "electron_polaron_mass_m_e": null, "hole_frohlich_coupling": null, "hole_polaron_binding_meV": null, "hole_polaron_mass_m_e": null, "mean_longitudinal_polar_phonon_meV": null}, "structure": {"cell": {"a": 5.034, "c": 9.008}, "sites": [["Mg", "2b", 0, 0, 0], ["Ti", "2c", "1/3", "2/3", 0.25], ["W", "2d", "2/3", "1/3", 0.25], ["O", "12i", 0.0059, 0.3557, 0.6345]], "relaxed_in": "r²SCAN", "starting_structure": "a calculated one from the Alexandria database"}, "ground_state": {"method": "r²SCAN", "program": "dft", "energy_above_hull_meV_per_atom": 83, "magnetic_order": "none"}, "notes_on_the_results": {"notes": ["A vibration at Γ is imaginary, at 112i cm⁻¹, so the crystal would distort. That vibration's kinetic energy is 52% W and 47% Ti.", "ε∞ is 4.98. What follows is for the undistorted crystal, and leaves out any vibration that stays imaginary with the long wave's own field. By the others, 1/ε∞ − 1/ε₀, as a mean over directions, is 0.180. The longitudinal polar modes that screen most lie between 49 and 96 meV. Of all this, only ε∞ counts as a value.", "Electrons, at M: the conductivity mass is 1.7, and α uses ⟨√m⟩² = 5.7. Summed over the polar modes, α is 5.72, and with a mean phonon of 80 meV the length √(ħ/2mω) is 2.9 Å. The polaron is bound by 506 meV, and its mass is 6.6. With the band's anisotropy, the coupling is taken to add to the polaron's mass as α = 4.95 would in a round band. By direction and band, the masses run from about 1.8 to 13 or more, so one mass stands for them only roughly. The polaron's binding and mass are unsure, since so strongly coupled a carrier may well trap itself and hop, which a large polaron's model doesn't describe. None of these numbers for the electrons counts as a value, since the crystal would distort, and since in some directions their band turns back short of the energy at which its mass is fitted, which can make the conductivity mass several times too light.", "Holes, at a point near k = (0.18, 0, 0): the conductivity mass is 1.9, and α uses ⟨√m⟩² = 2.6. Summed over the polar modes, α is 3.64, and with a mean phonon of 83 meV the length √(ħ/2mω) is 4.2 Å. The polaron is bound by 319 meV, and its mass is 10. With the band's anisotropy, the coupling is taken to add to the polaron's mass as α = 5.62 would in a round band. By direction and band, the masses run from about 0.75 to 8.7 or more, so one mass stands for them only roughly. The polaron's mass is unsure, since at so strong a coupling it rises steeply with any error in α, and the carrier may trap itself. None of these numbers for the holes counts as a value, since the crystal would distort."]}, "run_times": {"this_property": ["r²SCAN DFPT Γ-point phonons, permittivity and Born charges with their ground state (18 atoms, 48 k-points, further k-points of its own for the field's response): 42 s on 16 vCPUs (Intel Xeon).", "r²SCAN single point with band energies, 2 runs (18 atoms, 48 k-points): 14 s (bands at 98 k-points) and 34 s (bands at 393 k-points) on 16 vCPUs (Intel Xeon).", "r²SCAN single point with band energies (18 atoms, 48 k-points, bands at 1 k-point): 5 s on 4 vCPUs (AMD EPYC).", "Together these used 24 vCPU-minutes."]}}